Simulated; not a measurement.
{"property": "binding of a point defect to a dislocation", "host": "ZnTe", "host_structure": "zinc-blende", "dislocation": "30° Shockley partial", "burgers_vector": "1/6⟨112⟩, 2.50 Å long", "line": "⟨110⟩", "glide_plane": "{111}", "core": "Te core", "form": "a bonding that the learned potential proposed", "defect": "Cu in place of Zn", "series": ["Substitutes for Zn, and its vacancy, at the 30° Shockley partial (Te core) in ZnTe, by defect", "Cu in place of Zn at the dislocations of ZnTe, by dislocation"], "definition": "The defect's energy in the perfect crystal less that at its best place found at the core, each over the same cell without it, so that a positive value means attraction. The defect is defined by the atoms added and removed, and may take any shape. The main value has the Fermi level at the middle of each method's own gap, and on each side the charge that HSE06 makes stable there, among those found. The cores' own bands keep their filling.", "cell": "A periodic cell of 576 atoms, 17.3 Å long along the line, has two straight dislocations of opposite sign, joined by a ribbon of intrinsic stacking fault. Each lies 21 Å from the nearest other, and the cell was strained to cancel its mean stress, except along the line. The two cores are chemically unlike, and can carry opposite charges, which shifts each one's electrostatic potential. One dislocation takes the defect.", "method": "Plane-wave PAW DFT in our DFT code, at 0 K, with no vibrations or spin–orbit coupling. Every run has a cutoff of 330 eV (the middle of its fade, and below the program's default for many elements), with our DFT code's larger frozen core for Te, and Gaussian smearing of 0.01 eV. r²SCAN relaxed the structures, at its own lattice. The values in HSE06 and a dielectric-dependent r²SCAN hybrid (12.7% exact exchange, which is 1/ε∞ in r²SCAN) are single points on those. Each supercell's energy follows our DFT code's search for lower electronic states, magnetic ones included. The reference is a perfect supercell of 576 atoms with the same length along the line. Forces are under 0.02 eV/Å, at the k-point (¼, ¼, ¼). Charged cells have Kumagai and Oba's correction, with r²SCAN's static permittivity (a mean of 10.5), and the two cells are aligned by the potential at the atoms farthest from the cores. A charge counts only where our own test finds its carriers bound to the defect, and not spread through the cell or along a core. A carrier that only a hybrid's own relaxation would trap is missed.", "search": "At the core the learned potential PET-MAD made 62 relaxations, from unlike sites and from random leaps. At each charge of the main search another learned potential relaxed 42 starts. DFT relaxed 44 structures: the lowest of those and some sites picked for their strain or bonding, and at other charges its own lowest and some with a bond opened, and some in or beside the form in which the clean core traps a pair of carriers. The perfect crystal was searched likewise, with 5 in DFT.", "known_errors": "This kind of calculation missed its small check against measurements. In Si, r²SCAN binds neutral O 44% and neutral B 90% more strongly than measured, and neutral Au 53% more weakly, though measurements average over sites. A weaker check of sites, mostly against images of nitride alloys, passed with 9 of 10: in eight cases in GaN, AlN and diamond (four from one experiment) r²SCAN puts the solute on the observed side of the core, as its size alone would, and in GaN it picks the dislocation that gathers more Al, but not the one that gathers more Mg. Binding energies in other hosts, and the charge levels, are unchecked. In 15 repeats, a cell with 1.8 times the atoms changed r²SCAN's binding by 0.025 eV (3%) on average, and by up to 0.08 eV (20%) for a charged dopant in GaAs. In 5, a longer line changed it by 0.016 eV (1%) on average. In 29 random cases, two searches from different seeds, one twice as wide and neither with exchanges of atoms, gave main values within 0.05 eV in 25. For a vacancy and an interstitial in SiC they differed by 0.6 and 0.7 eV (19 and 66%). In 6 cases the energy at some charge differed by over 0.1 eV, so the other charges and the levels are less sure. On 67 bindings in 14 semiconductors, r²SCAN in VASP differed by 0.024 eV (2%) on average, and at most by 0.18 eV (43%), for Cu in InP. That leaves out five in which VASP ended in another spin state, and those in which it gave no value. In 58 tests of r²SCAN, PBEsol and RPBE on small cells, these settings gave forces within 0.5% of those at 600 eV with the default cores.", "doubts": ["A charged defect's binding here includes the electrostatic potential of a charged line, which depends on the distance to the other core, and in a real crystal on its screening.", "Some of these results are doubtful; see the notes after them."], "charge": {"at_the_core": -1, "in_the_perfect_crystal": -1}, "binding_energy_eV": {"r²SCAN": -0.19, "HSE06": -0.19, "dielectric-dependent r²SCAN hybrid": -0.19}, "agreement": "All find repulsion. They span 0.00 eV, or 0% of their mean size.", "by_charge": {"+3": {"r²SCAN at the core": "4 Te at 2.58–2.66 Å, 0.0 μB, but not stable while the clean core is neutral, so the core itself may hold these carriers", "r²SCAN in the perfect crystal": "not calculated"}, "+2": {"r²SCAN at the core": "4 Te at 2.58–2.67 Å, 1.0 μB, but not stable while the clean core is neutral, so the core itself may hold these carriers", "r²SCAN in the perfect crystal": "not calculated"}, "+1": {"r²SCAN at the core": "4 Te at 2.59–2.63 Å, 0.0 μB", "r²SCAN in the perfect crystal": "leaves holes in a band"}, "0": {"r²SCAN at the core": "4 Te at 2.56–2.61 Å, 1.0 μB", "r²SCAN in the perfect crystal": "4 Te at 2.58 Å, 1.0 μB", "binding_eV": {"r²SCAN": 0.33, "HSE06": 0.49}}, "−1": {"r²SCAN at the core": "4 Te at 2.57–2.65 Å, 0.0 μB", "r²SCAN in the perfect crystal": "4 Te at 2.58 Å, 0.0 μB", "binding_eV": {"r²SCAN": -0.19, "HSE06": -0.19}}}, "charge_levels": {"about": "Transitions between the charges that count, in eV above the perfect crystal's valence edge, so with no shallow, hydrogen-like ones. HSE06 has only the charges that r²SCAN makes stable, or nearly so, in or near its gap, at the core or in the crystal. The core's are given only within the window in which the clean core stays neutral, as judged by the clean array's bands and by opening or forming a bond to trap two carriers, with like trials of one. Here it's narrowed by a deeper trap, which separate runs found by relaxing a guest's charged form without the guest.", "r²SCAN": {"crystal's_gap": 1.8, "in_the_perfect_crystal": {"0/−1": 0.18}, "window": [0.48, 1.64], "at_the_core": {"+1/−1": 0.75}, "binding_eV_with_the_Fermi_level_at_the_window's_ends": [0.35, -0.19]}, "HSE06": {"crystal's_gap": 2.24, "in_the_perfect_crystal": {"0/−1": 0.18}, "window": [0.8, 2.08], "at_the_core": {"+1/−1": 1.07}, "binding_eV_with_the_Fermi_level_at_the_window's_ends": [0.35, -0.19]}}, "by_place": {"about": "r²SCAN's binding at each unlike place that it relaxed, with the charge −1 there and in the perfect crystal.", "columns": ["x from the core's middle (Å)", "y", "the clean site's volume (% over the crystal's)", "nearest atoms", "binding (eV)"], "rows": [[11.7, -10.1, 0.0, "4 Te at 2.57–2.58 Å", 0.01, "between the dislocations"], [2.3, 3.9, 4.3, "4 Te at 2.57–2.65 Å", -0.19], [2.3, 3.9, 1.5, "4 Te at 2.57–2.64 Å", -0.22], [-4.4, 0.5, -0.3, "4 Te at 2.56–2.59 Å", -0.28], [4.0, 0.5, -0.9, "4 Te at 2.55–2.59 Å", -0.36], [3.9, 0.4, -0.8, "4 Te at 2.53–2.62 Å", -0.42], [-4.4, 0.5, -1.1, "4 Te at 2.53–2.61 Å", -0.44], [0.4, 0.4, -2.0, "4 Te at 2.53–2.65 Å", -0.61], [-0.9, 0.4, -2.2, "4 Te at 2.53–2.65 Å", -0.61], [0.1, 0.4, -2.2, "4 Te at 2.55–2.69 Å", -0.68]]}, "structures_in_r²SCAN": {"about": "Of the main states. Atoms are given in Å from the guest, with z along the line, and at the core y normal to {111}. The crystal's nearest neighbours are 2.65 Å apart. A Löwdin charge depends on its basis, and suits only a comparison of the two places.", "clean_core": {"period_ang": 8.65, "in_8.65_ang_of_line": {"rings_of_3_4_5_or_7_atoms": {"4": 1}, "atoms_without_their_four_usual_neighbours": {"Te bonded to 3 Zn": 2}}, "shortest_and_longest_bonds_ang": {"Zn–Te": [2.56, 2.75]}, "least_and_greatest_bond_angle_deg": [84, 134]}, "at_the_core": {"ang_from_the_core's_middle": 4.5, "side": "away from the extra half-plane (stretched)", "clean_site's_Voronoi_volume_percent_over_the_crystal's": 4.3, "clean_site's_neighbours": {"Te": 4}, "electron's_potential_energy_at_the_clean_site_over_the_far_atoms'_eV": 0.18, "nearest_atoms": "4 Te at 2.57–2.65 Å", "ang_off_its_site": 0.02, "host_atoms_that_moved_over_0.3_bonds": 0, "Lowdin_charge_e": 0.59, "moment_added_to_the_cell_muB": 0.0, "charge_correction_eV": 0.07, "atoms": ["Cu 0.00 0.00 0.00", "Te 1.34 -0.75 -2.06", "Te -0.01 2.62 -0.06", "Te -2.48 -0.85 -0.26", "Te 1.33 -0.80 2.14", "Zn 1.64 -3.35 -1.76", "Zn -3.76 -0.07 1.87", "Zn 0.07 0.05 4.26", "Zn 0.08 0.04 -4.29", "Zn -1.25 3.58 2.02", "Zn 3.81 0.09 -2.06", "Zn 2.43 3.58 0.01", "Zn -1.23 3.59 -2.20", "Zn 3.78 0.08 2.28", "Zn -3.74 0.07 -2.38", "Zn 1.60 -3.41 2.57", "Zn -3.08 -3.44 -0.65", "Te -0.78 -4.31 -1.75"]}, "in_the_perfect_crystal": {"nearest_atoms": "4 Te at 2.58 Å", "ang_off_its_site": 0.0, "host_atoms_that_moved_over_0.3_bonds": 0, "Lowdin_charge_e": 0.59, "moment_added_to_the_cell_muB": 0.0, "charge_correction_eV": 0.07, "atoms": ["Cu 0.00 0.00 0.00", "Te 1.21 -0.86 -2.10", "Te 1.21 -0.86 2.10", "Te 0.00 2.58 0.00", "Te -2.43 -0.86 0.00", "Zn 2.44 3.52 0.00", "Zn 3.69 -0.02 -2.17", "Zn 3.69 -0.02 2.17", "Zn 1.25 -3.47 2.17", "Zn 1.25 -3.47 -2.17", "Zn -2.50 -3.47 0.00", "Zn -1.22 3.52 2.11", "Zn -1.22 3.52 -2.11", "Zn 0.03 -0.02 4.28", "Zn -3.72 -0.02 2.11", "Zn -3.72 -0.02 -2.11", "Zn 0.03 -0.02 -4.28"]}}, "notes_on_the_results": {"doubts": ["The defect is hardly bound or is repelled, so the value is only that of the best place tried, 4 Å from the core's middle, and would tend to zero farther out."]}, "run_times": ["r²SCAN relaxation of the host alone in the dipole's cell, with a search for lower electronic states, in our DFT code (576 atoms): 57 s on one H100.", "a search of a defect's sites and shapes, with the learned potential PET-MAD, 2 runs (576 atoms): 147 to 178 s each on 16 vCPUs (Intel Xeon).", "r²SCAN relaxation of the defect in the dipole's cell, with a search for lower electronic states, in our DFT code, 44 runs (576 atoms): 70 to 497 s each on one H100.", "relaxations with a learned potential, and not DFT, 8 runs (576 atoms): 3 to 9 s each on one shared H100.", "r²SCAN relaxation of the host after the guest has left, in the dipole's cell, with a search for lower electronic states, in our DFT code, 6 runs (576 atoms): 75 to 84 s each on one H100.", "HSE06 single point of the defect in the dipole's cell, with a search for lower electronic states, in our DFT code, 5 runs (576 atoms): 156 to 324 s each on one H100.", "HSE06 single point of the host alone in the dipole's cell, with a search for lower electronic states, in our DFT code (576 atoms): 124 s on one H100.", "r²SCAN relaxation of carriers that the clean core traps, in the dipole's cell, with a search for lower electronic states, in our DFT code, 7 runs (576 atoms): 152 to 400 s each on one H100.", "HSE06 single point of carriers that the clean core traps, in the dipole's cell, with a search for lower electronic states, in our DFT code, 2 runs (576 atoms): 153 to 161 s each on one H100.", "dielectric-dependent r²SCAN hybrid single point of the defect in the dipole's cell, with a search for lower electronic states, in our DFT code (576 atoms): 206 s on one H100.", "dielectric-dependent r²SCAN hybrid single point of the host alone in the dipole's cell, with a search for lower electronic states, in our DFT code (576 atoms): 190 s on one H100.", "r²SCAN relaxation of the host alone in the perfect supercell, with a search for lower electronic states, in our DFT code (576 atoms): 49 s on one H100.", "r²SCAN relaxation of the defect in the perfect supercell, with a search for lower electronic states, in our DFT code, 5 runs (576 atoms): 73 to 185 s each on one H100.", "HSE06 single point of the defect in the perfect supercell, with a search for lower electronic states, in our DFT code, 2 runs (576 atoms): 150 to 314 s each on one H100.", "HSE06 single point of the host alone in the perfect supercell, with a search for lower electronic states, in our DFT code (576 atoms): 127 s on one H100.", "dielectric-dependent r²SCAN hybrid single point of the defect in the perfect supercell, with a search for lower electronic states, in our DFT code (576 atoms): 204 s on one H100.", "dielectric-dependent r²SCAN hybrid single point of the host alone in the perfect supercell, with a search for lower electronic states, in our DFT code (576 atoms): 191 s on one H100."]}